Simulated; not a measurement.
{"formula": "Hf2PdCu3Al2", "space_group": "P-4m2", "property": "plasma frequency and Fermi velocity", "method": {"name": "r²SCAN", "program": "The DFT code and BoltzTraP2 26.3.1", "known_error": "In our tests on 28 metals, its plasma frequencies missed the measured ones by 13% in the median and were mostly too high, most of all in the magnets Fe and FeSn, at 1.7 and 2.6 times the measured."}, "notes": ["BoltzTraP2 interpolated the bands from 168 irreducible k-points. The sums over the Fermi surface are at 300 K, without spin–orbit coupling. The plasma frequency is Drude's, unscreened. All electrons are taken to have one mean free path λ, which isn't calculated. Correlations that make electrons heavier are left out."], "values": {"plasma_frequency_eV": 4.32, "rms_fermi_velocity_1e5_m_per_s": 7.03, "resistivity_times_mean_free_path_1e-16_ohm_m2": 18.9, "lowest_plasma_frequency_eV": 4.29, "highest_plasma_frequency_eV": 4.34, "resistivity_times_mean_free_path_along_best_axis_1e-16_ohm_m2": 18.4, "resistivity_times_mean_free_path_along_worst_axis_1e-16_ohm_m2": 19.7}, "structure": {"cell": {"a": 4.403, "c": 6.219}, "sites": [["Hf", "2g", 0, 0.5, 0.2573], ["Pd", "1a", 0, 0, 0], ["Cu", "1b", 0.5, 0.5, 0], ["Cu", "1c", 0.5, 0.5, 0.5], ["Cu", "1d", 0, 0, 0.5], ["Al", "2g", 0, 0.5, 0.747]], "relaxed_in": "r²SCAN", "starting_structure": "a calculated one from the Open Quantum Materials Database"}, "ground_state": {"method": "r²SCAN", "program": "dft", "energy_above_hull_meV_per_atom": 16, "magnetic_order": "none"}, "notes_on_the_results": {"notes": ["The plasma frequency is 4.34 eV in the ab plane and 4.29 along c, with a root mean square of 4.32. On their own k-mesh, these sums have 0.22 states per eV and atom at the Fermi level.", "The resistivity times λ is 18.4 × 10⁻¹⁶ Ω m² in the ab plane and 19.7 along c, with a harmonic mean of 18.9."]}, "run_times": {"this_property": ["r²SCAN single point with band energies, 2 runs (8 atoms, 392 k-points): 25 s (bands at 75 k-points) and 32 s (bands at 168 k-points) on 4 vCPUs (AMD EPYC).", "r²SCAN single point with band energies (8 atoms, 392 k-points, bands at 320 k-points): 18 s on 16 vCPUs (AMD EPYC).", "BoltzTraP2, band interpolation and Boltzmann transport, 2 runs (8 atoms, 4 bands): 7 s (75 irreducible k-points) and 11 s (168 irreducible k-points) on 4 vCPUs (Intel Xeon).", "Together these used 9.8 vCPU-minutes."]}}